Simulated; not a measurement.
{"fragment": "CH3C(CH2)CH3", "formula": "C4H8", "face": "hexagonal MoSi₂(10-11)", "about": "Part of a network of reactions for the thermal atomic layer deposition of MoSi2 on itself. The slab was cut from the crystal at rev-vdW-DF2's lattice (a = 4.612, c = 6.600 Å), and is 6.8 Å thick, with its lowest 45% of atoms held and Si outermost. In rev-vdW-DF2 it had the lowest surface energy, by only 0.7%, of 24 endings of 6 low-index faces that aren't polar, each in its smallest cell, at chemical potentials midway between those of the film's equilibria with its two neighbouring solids. In rev-vdW-DF2's tests of this slab with Cl, CO and an adatom, a finer k-mesh than the energies' moved an energy of adsorption by up to 0.02 eV (1.5%), a wider cell (where the site was the same) by 0.02 eV (1.3%), and more held layers by 0.03 eV (2.0%), where the percentages are of those energies' mean size. The solid MoSi2 of a cycle's reactions is the usual form, against which this one's static energy is +0.028 eV an atom in rev-vdW-DF2. The film is taken to be this form of the crystal, though it may grow in another, or be amorphous.", "method": "Plane-wave PAW DFT. rev-vdW-DF2 made the structures and vibrations, from starts that learned potentials proposed, and r²SCAN+rVV10, optB88-vdW and RPBE are single points on those structures. optB88-vdW is close kin to rev-vdW-DF2, so their agreement shows little, and RPBE has no dispersion, so it binds large fragments too weakly. A star marks what is adsorbed. Each fragment is alone in its cell on a clean face, where a film that grows is crowded and rough. Energies are electronic, with no zero-point energy unless they say so. The slab is Mo18Si42, with its lowest 27 atoms held, in a cell of 1.07 nm² by 22.5 Å, with a dipole correction. Its k-mesh is 2×2 shifted for structures and 3×3 for energies, which are extrapolated from a Gaussian smearing of 0.2 eV. Each energy had a search for lower electronic states. rev-vdW-DF2's also tested for a magnet, and the other methods have spin only where it found one. Free molecules and solids were relaxed in rev-vdW-DF2 too, in cells and meshes of their own, and each method has one cutoff for them and the slab. Atoms count as bonded within 1.22 times the sum of their covalent radii plus 0.1 Å, and hollows of different stacking aren't told apart. Wavenumbers are with the slab held still, so by the reduced mass the stretch of a bond to one of its atoms is too low, by up to about half where that atom is much the lighter.", "search": "The learned potential PET-MAD relaxed 112 starts, which were made by docking it at random sites. It then tried 64 changes to the lowest. Another learned potential relaxed 144 more starts. DFT relaxed 4 of the proposed structures.", "known_errors": ["Against 9 binding energies of H, O and small molecules on Ru, Rh and Ir, derived from measurements, the mean absolute error was 0.33 eV (29% of the mean size) in rev-vdW-DF2, 0.49 (43%) in r²SCAN+rVV10, 0.33 (29%) in optB88-vdW and 0.29 (25%) in RPBE. In rev-vdW-DF2, all of them were too strong. RPBE's error is mostly that of NH₃ and two alkanes, which it binds too weakly or not at all. In rev-vdW-DF2, 7 differences between them of over 0.2 eV (0.61 on average) were 25% off, and 100% had the right sign. So rev-vdW-DF2 missed our pass mark (0.2 eV and 25%, with differences under 50% off and 85% right in sign). Trends between faces are barely tested. No measured case had a halogen, a precursor or a large ligand, or was on Mo or a compound.", "A random 75 early fragments were searched again, about three times as hard and from another seed. In rev-vdW-DF2 that found a state over 0.1 eV lower (3% of a mean formation energy) in 6 of them, by at most 0.8 eV. The larger ones among them had had about 50 to 65 starts on PET-MAD, where later ones have 112."], "adsorption_energy_eV": {"reaction": "CH3C(CH2)CH3(g) → CH3C(CH2)CH3*", "rev-vdW-DF2": -1.33, "r²SCAN+rVV10": -1.53, "optB88-vdW": -1.31, "RPBE": -0.4, "range": "1.13 eV, 99% of their mean size (0.22 eV without RPBE)", "signs": "agree"}, "formation_energy_eV": {"reaction": "4 CH4(g) → CH3C(CH2)CH3* + 4 H2(g)", "rev-vdW-DF2": 1.97, "r²SCAN+rVV10": 2.17, "optB88-vdW": 1.96, "RPBE": 3.28, "range": "1.32 eV, 56% of their mean size (0.21 eV without RPBE)", "signs": "agree"}, "desorption": {"about": "Whole, by detailed balance with an ideal gas, assuming that every collision sticks with no barrier, on 15 sites a nm². It may react sooner. The adsorbate's atoms vibrate harmonically on a rigid slab, with imaginary modes and those under 50 cm⁻¹ raised to that, which understates the entropy of what is loosely bound.", "°C": [200, 300, 400], "rev-vdW-DF2_zero_point_change_on_adsorbing_eV": 0.04, "free_energy_of_adsorption_at_10_Pa_eV": {"rev-vdW-DF2": [0.05, 0.33, 0.6], "r²SCAN+rVV10": [-0.15, 0.13, 0.4], "optB88-vdW": [0.07, 0.34, 0.62]}, "log10_rate_constant_per_s": {"rev-vdW-DF2": [4.6, 6.9, 8.5], "r²SCAN+rVV10": [2.4, 5.1, 7.0], "optB88-vdW": [4.7, 7.0, 8.6], "range": [2.3, 1.9, 1.6]}, "unbound_at_this_structure_or_too_weakly_bound_for_a_rate_in": ["RPBE"]}, "in_rev-vdW-DF2": {"bonded": "C to 1 Si (×2)", "bonds_to_the_slab_Å": {"C1–Si(s)": [1.91], "C4–Si(s)": [1.98]}, "own_bonds_Å": {"C1–C4": 1.55, "C4–C5": 1.53, "C4–C9": 1.53}, "bader_charge_e": -1.12, "bader_charges_e": {"C1": -0.67, "C4": -0.51, "C5": 0.02, "C9": 0.02}, "work_function_eV": {"clean": 5.07, "with_it": 4.53}, "largest_move_of_a_slab_atom_Å": 0.27, "wavenumbers_cm-1": "69 102 147 222 228 267 294 353 387 457 605 669 792 925 932 984 1014 1067 1133 1162 1188 1346 1363 1375 1423 1427 1440 1445 2904 2908 2918 2966 2970 2977 2992 3001", "poses_and_their_eV_above_it_on_the_structures_mesh": [["C to 1 Si (×2)", 0.0], ["C to 1 Si (×2)", 0.05], ["C to 1 Mo and 1 Si; H to 1 Mo; C to 1 Si", 0.35]], "structure_Å": "C1 0.00 0.00 1.69; H2 -0.06 0.82 2.43; H3 -0.86 -0.66 1.86; C4 1.33 -0.78 1.82; C5 1.14 -2.07 2.61; H6 2.08 -2.65 2.68; H7 0.81 -1.83 3.64; H8 0.38 -2.73 2.15; C9 2.40 0.09 2.48; H10 3.38 -0.41 2.49; H11 2.52 1.06 1.98; H12 2.12 0.29 3.53; Si(s) -0.23 0.73 -0.06; Si(s) 1.88 -1.25 -0.02"}, "run_times": ["a search for a fragment's poses with the learned potential PET-MAD (72 atoms): 487 s on 16 vCPUs (AMD EPYC).", "relaxations with a learned potential, and not DFT (72 atoms): 22 s on one shared H100.", "rev-vdW-DF2 relaxation of a slab, 5 runs (60 to 72 atoms): 35 to 158 s each on 16 vCPUs (AMD EPYC, Intel Xeon).", "rev-vdW-DF2 single point on a slab, with a search for lower electronic states, 3 runs (60 to 72 atoms): 17 to 202 s each on 16 vCPUs (AMD EPYC).", "r²SCAN+rVV10 single point on a slab, with a search for lower electronic states, 2 runs (60 to 72 atoms): 61 to 101 s each on 16 vCPUs (AMD EPYC, Intel Xeon).", "optB88-vdW single point on a slab, with a search for lower electronic states, 2 runs (60 to 72 atoms): 38 to 101 s each on 16 vCPUs (Intel Xeon).", "RPBE single point on a slab, with a search for lower electronic states, 2 runs (60 to 72 atoms): 19 to 34 s each on 16 vCPUs (AMD EPYC, Intel Xeon).", "rev-vdW-DF2 force constants of an adsorbate by finite differences in the DFT code, 2 runs (72 atoms): 244 to 607 s each on 16 vCPUs (AMD EPYC, Intel Xeon)."]}